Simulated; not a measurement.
{"formula": "AcMgOsO6", "space_group": "P312", "property": "relaxed structure and formation energy", "method": {"name": "r²SCAN", "program": "dft", "known_error": "On oxides and halides in our tests, it missed measured formation enthalpies by 0.07 eV per atom and volumes by 1% on average."}, "notes": ["A learned potential took the relaxation's first steps, and DFT finished it. No distortion of lower symmetry was looked for, except any that an order of spins or orbitals brings, so the crystal may be unstable against one.", "The values with spin–orbit coupling rest on a further run, with no atom moved and the spins started along c. All the others leave it out.", "The hull is built from a list of measured and predicted phases of these elements, in the same method. Most of those were relaxed by a learned potential and then loosely by DFT, which in a few left the potential's cell as it was.", "In our tests the cohesive energies of 22 transition metals missed by 0.4 eV per atom on average, and a compound carries its elements' errors in proportion.", "The formation energy is relative to hcp Mg, fcc Ac, hcp Os and O₂ molecules.", "Our list of phases has no other structure of this formula, so none was compared.", "Actinium has no stable isotope, so this crystal is radioactive.", "Its gap is called direct or indirect in the zone of the magnetic cell, which is twice as large as the crystal's primitive cell and folds its bands.", "The magnetic orders were compared without spin–orbit coupling, which is strong on Os, and can change which is lowest.", "r²SCAN can choose the wrong magnetic order, or give one to a crystal that really has none."], "caution": "Some of these results are doubtful; see the notes after them.", "values": {"formation_energy_eV_per_atom": -2.259, "energy_above_hull_meV_per_atom": 9, "cohesive_energy_eV_per_atom": 5.64, "band_gap_eV": 0.05, "gap_is_direct": false, "least_direct_gap_eV": 0.16, "density_g_per_cm3": 7.13, "volume_Å3_per_atom": 13.91, "magnetic_order": "antiferromagnetic", "kind_of_order_is_decided_in_this_method": false, "net_moment_μB_per_formula_unit": 0.0, "formation_energy_with_spin_orbit_eV_per_atom": -2.263, "band_gap_with_spin_orbit_eV": 0.0, "dimensions_of_bonding": 3, "is_polar": false, "nearest_neighbours_Å": {"Os–O": 1.88, "Mg–O": 2.05, "Ac–O": 2.52}, "neighbours": {"Mg": "6 O at 2.05 Å [MgO₆ octahedron, angles 75 to 96°]", "Ac": "6 O at 2.52 Å [AcO₆ octahedron, angles 86 to 98°]", "Os": "6 O at 1.88 Å [OsO₆ octahedron, angles 83 to 96°]", "O": "1 Os at 1.88 Å, 1 Mg at 2.05 Å and 1 Ac at 2.52 Å"}, "shortest_distances_of_other_pairs_Å": {"Mg–Os": 3.02}, "lowest_mixture_of_other_formulas": [{"formula": "Ac3Os2O10", "space_group": "C2/m", "share_of_atoms": 0.556, "formation_energy_eV_per_atom": -2.552, "structure_is_by_analogy": true}, {"formula": "MgO", "space_group": "Fm-3m", "share_of_atoms": 0.222, "formation_energy_eV_per_atom": -2.973, "structure_is_from": "the Materials Project"}, {"formula": "OsO4", "space_group": "C2/c", "share_of_atoms": 0.185, "formation_energy_eV_per_atom": -1.023, "structure_is_from": "the Materials Project"}, {"formula": "O2", "space_group": "C2/m", "share_of_atoms": 0.037, "formation_energy_eV_per_atom": -0.028, "structure_is_from": "the Materials Project"}], "energy_above_that_mixture_meV_per_atom": 9}, "structure": {"cell": {"a": 5.234, "c": 5.278}, "sites": [["Mg", "1a", 0, 0, 0], ["Ac", "1d", "1/3", "2/3", 0.5], ["Os", "1e", "2/3", "1/3", 0], ["O", "6l", 0.357, 0.0562, 0.7961]], "relaxed_in": "r²SCAN", "before_relaxation": {"source": "a calculated one from the Alexandria database", "space_group": "P312", "cell": {"a": 5.296, "c": 5.305}, "sites": [["Mg", "1a", 0, 0, 0], ["Ac", "1d", "1/3", "2/3", 0.5], ["Os", "1e", "2/3", "1/3", 0], ["O", "6l", 0.3582, 0.0519, 0.7951]]}}, "notes_on_the_results": {"notes": ["Through its 6 O, Mg shares edges with 3 Os, and corners with 6 Ac. Through its 6 O, Ac shares corners with 6 Mg and 6 Os. Through its 6 O, Os shares edges with 3 Mg, and corners with 6 Ac.", "The magnetic order is undecided, since the lowest states are too close to rank with confidence.", "The Os ions lie on a symmetry axis and, by a rough count from the net moment, may have their d level partly filled. Uniform strains that split it led to no clearly lower state, but no run started from a Jahn–Teller distortion that alternates from ion to ion. So r²SCAN could have missed a gap that needs such a distortion, or an order of the orbitals or charges.", "With spin–orbit coupling it has no gap, as the valence and conduction bands overlap by at least 0.06 eV.", "Without a U, the gap in r²SCAN of a compound with moments on an open d shell can be several times too narrow."]}, "run_times": {"relaxation_and_ground_state": ["The learned potential PET-MAD, first guess at the structure, which DFT may not use (9 atoms): 16 s on 4 vCPUs (AMD EPYC).", "r²SCAN single point, 12 runs: from 24 s (9 atoms, 7×7×7 k-mesh, light settings) to 2.5 min (9 atoms, 150 k-points, spin-polarised, light settings) on 4 vCPUs (Intel Xeon), summing to 14 min.", "r²SCAN single point, 11 runs (spin-polarised): from 15 s (18 atoms, 75 k-points, light settings) to 4.0 min (18 atoms, 500 k-points) on 16 vCPUs, summing to 12 min.", "r²SCAN relaxation, 5 runs (spin-polarised): from 90 s (18 atoms, 196 k-points, 5 steps) to 12 min (18 atoms, 144 k-points, 10 steps) on 16 vCPUs (Intel Xeon), summing to 24 min.", "r²SCAN single point with band energies, 4 runs (18 atoms, spin-polarised): from 35 s (150 k-points, bands at 12 k-points) to 2.5 min (500 k-points, bands at 146 k-points) on 16 vCPUs (Intel Xeon), summing to 6.0 min.", "r²SCAN+SOC single point with band energies (18 atoms, 150 k-points, bands at 12 k-points): 3.7 min on 16 vCPUs (Intel Xeon).", "Together these used 13 vCPU-hours."]}}